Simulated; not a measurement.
{"formula": "Eu2AlSbO7", "space_group": "Imma", "property": "magnetic ordering temperature, exchange couplings and magnons", "method": {"name": "r²SCAN+U (U = 5.4 eV on Eu) linear response, with a classical Monte Carlo", "program": "The DFT code and UppASD 6.0.2", "known_error": "Our tests had too few crystals with such spins to give its error."}, "notes": ["The spins are turned slightly, with all the electrons free to relax, and the energy is mapped on E = −Σ J e·e over pairs of unit vectors, so a positive J favours parallel spins.", "The response is on a k-mesh of 64 points, with 232 empty bands and a smearing of 0.05 eV.", "The Curie–Weiss temperature is much rougher than an ordering temperature, and can have the wrong sign where couplings compete.", "With the same couplings, quantum spins S would have mean-field and Curie–Weiss temperatures (S + 1)/S times as large as these classical ones.", "The model leaves out the spins' dipolar energy, which matters where they order at a few kelvin.", "With a U the couplings and magnons may still be too strong. Classical spins order too low, which can hide that in the temperature.", "An element's sites are numbered as they come in the structure.", "The values leave out spin–orbit coupling.", "The remaining notes are on the crystal's structure and ground state.", "r²SCAN puts Eu's filled 4f levels too high, which narrows the gap of a compound of divalent Eu or closes it, and its volume can be 5% too small. It also binds trivalent Eu too weakly, by about 0.6 eV for each Eu atom beyond its usual error, in our test against measurement.", "The ground state's two gaps alone don't show whether spin–orbit coupling has inverted the bands.", "Beside the open 4f shell of trivalent Ce, Eu or Yb, the gap in r²SCAN usually opens at the 4f levels, and was 4 to 8 times too narrow in our tests on five oxides.", "r²SCAN can choose the wrong magnetic order, or give one to a crystal that really has none."], "caution": "Some of these results are doubtful; see the notes after them.", "values": {"curie_temperature_K": null}, "structure": {"cell": {"a": 7.198, "b": 7.271, "c": 10.166}, "sites": [["Eu", "4a", 0, 0, 0], ["Eu", "4c", 0.25, 0.25, 0.25], ["Al", "4d", 0.25, 0.25, 0.75], ["Sb", "4b", 0, 0, 0.5], ["O", "4e", 0, 0.25, 0.127], ["O", "4e", 0, 0.25, 0.4182], ["O", "4e", 0, 0.25, 0.8243], ["O", "16j", 0.2019, 0.0499, 0.6263]], "relaxed_in": "r²SCAN", "starting_structure": "a guess, made by putting other elements into another crystal's structure, and relaxing or resizing it with learned potentials"}, "ground_state": {"method": "r²SCAN", "program": "dft", "energy_above_hull_meV_per_atom": 0, "magnetic_order": "ferromagnetic"}, "notes_on_the_results": {"notes": ["None of the figures below is given as a value, since its Eu has the moment of the trivalent ion, whose real orbital moment cancels its spin, so that the real crystal may lack the model's spins on Eu.", "In this calculation it is an insulator. Its spins are Eu1 6.00 and Eu2 6.00 μB, with what they induce around them.", "The chief couplings in meV, each with the first atom's number of such neighbours: Eu2–Eu2 +0.34 (2 at 3.60 Å); Eu1–Eu2 +0.46 (4 at 3.61 Å); Eu1–Eu1 +0.64 (2 at 3.64 Å), −0.04 to 0.00 (10 at 7.21 Å).", "All of one atom's couplings add up to: Eu1 +2.98, Eu2 +2.45 meV. The model fades them out between 7 and 14 Å, and each sum is of the faded ones, though the chief couplings are given whole.", "In the model this order is stable against every small turn, so no spiral, canting or other order lies lower.", "In a classical Monte Carlo (UppASD) it orders at 6.6 K, against 11 K in mean field. The Curie–Weiss temperature is +10 K for these classical spins.", "Magnons, by UppASD's linear spin-wave theory without anisotropy: their band is 1.5 meV wide, and the stiffness D of ħω = Dq² is 1.7 meV Å², the geometric mean of three principal values that run from 1.4 to 2.2. That is an exchange stiffness A of 0.06 pJ/m.", "In our tests this response put near neighbours' couplings up to about 4 meV too far in favour of the order that it started from. With couplings as weak as these, that can decide whether the order is stable, and raise its temperature and its magnons' energies and speeds.", "The remaining notes are on the crystal's structure and ground state.", "Its Eu has a moment of about 6 μB, which marks it as trivalent, or nearly so. The real trivalent ion has no moment in its ground state, since its orbital moment, which is left out here, cancels its spin. r²SCAN also puts its one empty majority-spin 4f level at or just above the Fermi level, which closes any real gap or makes it far too narrow."]}, "run_times": {"this_property": ["r²SCAN+U single point (22 atoms, 72 k-points, spin-polarised, light settings): 40 s on 4 vCPUs (Intel Xeon).", "r²SCAN+U single point with exchange couplings (22 atoms, 4×4×4 k-mesh, spin-polarised): 6.9 min on 16 vCPUs (Intel Xeon).", "UppASD, classical Heisenberg Monte Carlo temperature scan with the model's ground state and spin waves (4 spins and 356 couplings per cell, supercells of some thousands of spins): 14 s on 16 vCPUs (Intel Xeon).", "Together these used 2.0 vCPU-hours."]}}